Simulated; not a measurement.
{"formula": "Sc6Sn2Sb", "space_group": "P-62m", "property": "relaxed structure and formation energy", "method": {"name": "r²SCAN", "program": "dft", "known_error": "On alloys and other crystals with few anions or none in our tests, it missed measured formation enthalpies by 0.05 eV per atom and volumes by 1.5% on average. Its competing phases and elements may have used any of our builds. Put on one zero, their energies agreed within 0.13 meV per atom in nine of ten, but about one magnetic run in fifty ended in another state."}, "notes": ["A learned potential took the relaxation's first steps, and DFT finished it. No distortion of lower symmetry was looked for, except any that an order of spins or orbitals brings, so the crystal may be unstable against one.", "The values with spin–orbit coupling rest on a further run, with no atom moved and the spins started along c. All the others leave it out.", "The hull is built from a list of measured and predicted phases of these elements, in the same method. Most of those were relaxed by a learned potential and then loosely by DFT, which in a few left the potential's cell as it was.", "In our tests the cohesive energies of 22 transition metals missed by 0.4 eV per atom on average, and a compound carries its elements' errors in proportion.", "The states at the Fermi level are averaged over about 0.1 eV.", "A label such as Sc1 counts that element's sites, in the structure's order.", "Our list of phases has no other structure of this formula, so none was compared.", "r²SCAN puts grey tin, the reference for Sn, about 0.1 eV per atom too far below white tin, the metal (against the real difference in Mehl et al., arXiv:2010.07168). So a metal's formation energy can be about 0.1 eV too high for each Sn atom, as our fit to measured intermetallics also finds, with a wide scatter. That changes its energy above the hull only where elemental Sn is a competing phase.", "r²SCAN can give a metal moments that are too large, or that the real one lacks, and can choose the wrong order."], "caution": "Some of these results are doubtful; see the notes after them.", "values": {"formation_energy_eV_per_atom": -0.689, "energy_above_hull_meV_per_atom": 58, "cohesive_energy_eV_per_atom": 4.38, "band_gap_eV": 0.0, "states_at_fermi_level_per_eV_per_atom": 0.78, "unenhanced_sommerfeld_coefficient_mJ_per_K2_per_mol_of_atoms": 1.85, "density_g_per_cm3": 4.86, "volume_Å3_per_atom": 23.89, "magnetic_order": "ferromagnetic", "kind_of_order_is_decided_in_this_method": false, "net_moment_μB_per_formula_unit": 5.68, "formation_energy_with_spin_orbit_eV_per_atom": -0.69, "band_gap_with_spin_orbit_eV": 0.0, "states_at_fermi_level_with_spin_orbit_per_eV_per_atom": 0.77, "dimensions_of_bonding": 3, "is_polar": false, "nearest_neighbours_Å": {"Sc–Sb": 2.88, "Sc–Sn": 2.91}, "neighbours": {"Sc1": "2 Sb at 2.88 Å, 2 Sn at 2.91 Å and 8 Sc (2 at 3.31, 2 at 3.44 and 4 at 3.46 Å)", "Sc2": "4 Sn at 3.13 Å, 1 Sb at 3.16 Å and 6 Sc (2 at 3.31 and 4 at 3.46 Å)", "Sn": "9 Sc (3 at 2.91 and 6 at 3.13 Å)", "Sb": "9 Sc (6 at 2.88 and 3 at 3.16 Å) [tricapped trigonal prism]"}, "lowest_mixture_of_other_formulas": [{"formula": "Sc5Sn3", "space_group": "P6_3/mcm", "share_of_atoms": 0.444, "formation_energy_eV_per_atom": -0.753, "structure_is_from": "the Materials Project"}, {"formula": "Sc2Sb", "space_group": "P4/nmm", "share_of_atoms": 0.333, "formation_energy_eV_per_atom": -0.899, "structure_is_from": "the Materials Project"}, {"formula": "Sc3Sn", "space_group": "P6_3/mmc", "share_of_atoms": 0.222, "formation_energy_eV_per_atom": -0.509, "structure_is_from": "the Materials Project"}], "energy_above_that_mixture_meV_per_atom": 58}, "structure": {"cell": {"a": 7.717, "c": 4.169}, "sites": [["Sc", "3f", 0.2573, 0, 0], ["Sc", "3g", 0.5911, 0, 0.5], ["Sn", "2c", "1/3", "2/3", 0], ["Sb", "1b", 0, 0, 0.5]], "relaxed_in": "r²SCAN", "before_relaxation": {"source": "a calculated one from the Alexandria database", "space_group": "P-62m", "cell": {"a": 7.888, "c": 3.932}, "sites": [["Sc", "3f", 0.27, 0, 0], ["Sc", "3g", 0.6067, 0, 0.5], ["Sn", "2c", "1/3", "2/3", 0], ["Sb", "1b", 0, 0, 0.5]]}}, "notes_on_the_results": {"notes": ["The formation energy is relative to hcp Sc (ferromagnetic in r²SCAN, unlike the real metal; the moments lower that metal by about 40 meV per Sc atom), grey Sn and rhombohedral Sb.", "The magnetic order is undecided, since the lowest states are too close to rank with confidence."]}, "run_times": {"relaxation_and_ground_state": ["The learned potential PET-MAD, first guess at the structure, which DFT may not use (9 atoms): 9 s on 4 vCPUs (Intel Xeon).", "r²SCAN single point, 11 runs: from 14 s (9 atoms, 250 k-points, light settings) to 89 s (9 atoms, 576 k-points, spin-polarised) on 4 vCPUs (AMD EPYC), summing to 9.3 min.", "r²SCAN single point, 8 runs (18 atoms, spin-polarised): from 21 s (5×5×5 k-mesh, light settings) to 2.9 min (288 k-points) on 16 vCPUs (AMD EPYC), summing to 9.8 min.", "r²SCAN relaxation, 9 runs (spin-polarised): from 25 s (9 atoms, 225 k-points, 5 steps) to 1.8 min (18 atoms, 135 k-points, 5 steps) on 16 vCPUs (AMD EPYC), summing to 8.6 min.", "r²SCAN single point with band energies (9 atoms, 576 k-points, bands at 120 k-points, spin-polarised): 44 s on 16 vCPUs (AMD EPYC).", "r²SCAN single point with density of states (9 atoms, 112 k-points, 896-point k-mesh for the density of states, spin-polarised): 17 s on 16 vCPUs (AMD EPYC).", "r²SCAN+SOC single point with density of states (9 atoms, 112 k-points, 896-point k-mesh for the density of states): 52 s on 16 vCPUs (AMD EPYC).", "Together these used 6.0 vCPU-hours."]}}